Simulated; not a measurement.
{"formula": "TaCo2B", "space_group": "P2_1/c", "property": "magnetic ground state among collinear orders", "method": {"name": "r²SCAN", "program": "dft", "known_error": "On metals of V to Ni other than oxides and halides in our tests, it told rightly whether a magnet has a net moment or is an antiferromagnet in 82 of 96, made strong magnets' net moments 14% too large on average, and gave moments to 13 of 22 that have no magnetic order."}, "notes": ["The moments are spins alone, and a site's is that within a sphere whose radius is about 0.4 of its atom's shortest bond.", "A label such as Co1 counts that element's sites, in the structure's order.", "The values with spin–orbit coupling rest on a further run, with no atom moved and the spins started along c. All the others leave it out.", "r²SCAN puts the magnetic metals Cr, Fe and Co too low in energy beside many of their compounds, so one that has been made can seem unstable, most of all where that element is among its competing phases.", "r²SCAN can give a metal moments that are too large, or that the real one lacks, and can choose the wrong order."], "caution": "Some of these results are doubtful; see the notes after them.", "values": {"magnetic_order": "antiferromagnetic", "kind_of_order_is_decided_in_this_method": true, "net_moment_μB_per_formula_unit": 0.0, "site_moments_μB": {"Ta": [0.04, -0.04, 0.0], "Co1": [1.21, -1.21, 1.18, -1.18], "Co2": [0.82, -0.82, 0.59, -0.59]}, "with_spin_orbit": {"sizes_of_spin_moments_μB": {"Co": {"from": 0.58, "to": 1.2}}}, "without_it_on_the_same_k_points": {"sizes_of_spin_moments_μB": {"Co": {"from": 0.59, "to": 1.21}}}, "list_of_orders": [{"order": "the ground state's order (spins opposed in none of the Co1–Co1 pairs at 2.33 Å, 1/4 of the Co1–Co2 pairs at 2.49 Å and all at 2.62 Å)", "energy_meV_per_magnetic_atom": -26}, {"order": "spins opposed in none of the Co1–Co1 pairs at 2.33 Å, 1/4 of the Co1–Co2 pairs at 2.49 Å and none at 2.62 Å", "energy_meV_per_magnetic_atom": -22}, {"order": "spins opposed in none of the Co1–Co1 pairs at 2.33 Å, half of the Co1–Co2 pairs at 2.49 Å and none at 2.62 Å", "energy_meV_per_magnetic_atom": -14.7}, {"order": "parallel spins (1.1 μB on only half of the Co)", "energy_meV_per_magnetic_atom": 0}, {"order": "spins opposed in all of the Co1–Co1 pairs at 2.33 Å, none of the Co1–Co2 pairs at 2.49 Å and none at 2.62 Å (0.2 to 1.0 μB on Co)", "energy_meV_per_magnetic_atom": 31}]}, "structure": {"cell": {"a": 4.576, "b": 6.387, "c": 6.232, "beta": 110.31}, "sites": [["Ta", "4e", 0.1165, 0.2328, 0.0286], ["Co", "4e", 0.2843, 0.5559, 0.8465], ["Co", "4e", 0.3039, 0.5555, 0.3009], ["B", "4e", 0.4505, 0.7247, 0.6145]], "relaxed_in": "r²SCAN", "starting_structure": "a calculated one from the Materials Cloud three-dimensional crystals database, as copied in the data set Massive Atomic Diversity"}, "ground_state": {"method": "r²SCAN", "program": "dft", "energy_above_hull_meV_per_atom": 27}, "notes_on_the_results": {"notes": ["By their coarse meshes of k-points, the list's energies can be several meV off.", "Spins are parallel out to 2.47 Å, and opposed in half of the Co1–Co2 pairs at 2.50 Å and in all of the Co2–Co2 pairs at 2.61 Å.", "This is the lowest state found from 15 collinear starts. The list's distances and energies, per Co, are from rougher runs with fewer k-points, on the structure relaxed from parallel spins. With the two compared states relaxed and with the full k-points, this state lies 28 meV per Co below parallel spins. The list leaves out further states, from −14.4 up."]}}